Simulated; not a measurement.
{"film": "amorphous In–Ga–Zn oxide (In:Ga:Zn = 1:4:1)", "defect": "an oxygen vacancy", "method": "Plane-wave PAW DFT in VASP 6.6.1, with the potentials In_d, Ga_d_GW, Zn, O and H, at 450 eV, in a periodic amorphous cell of about 72 metal atoms, made self-consistent at the one k-point (¼, ¼, ¼). Each run begins with a rough one in PBEsol, which in a charged cell gives a BRMIX warning, as it starts from neutral atoms. Every run is a single point at a structure that r²SCAN relaxed in our DFT code, in a cell that a learned potential had quenched. A defect's structure is a minimum from a search about one site. It needn't be the lowest there, nor its charge the stable one. The cell has one defect for about 100 O, and a uniform background cancels any charge. Its O are matched to the perfect film's by the least movement, which also names any vacant site, and a distance from the defect is from the nearest of that site and its H. r²SCAN and LAK are meta-GGAs, and HSE06 is a screened hybrid. A hyperfine coupling, as ESR or ENDOR sees it, is between the cell's one unpaired electron and a nucleus, with the atoms at rest, scalar relativity and no spin–orbit coupling. It has an isotropic (Fermi contact) part and a dipolar one, and its principal values include both. The core's polarisation is included for O, and left out for the metals. The nuclear g-factors are 5.586 for ¹H, −0.758 for ¹⁷O, 1.231 for ¹¹⁵In, 1.344 for ⁶⁹Ga and 0.350 for ⁶⁷Zn, from PySCF's table. An atom's spin is that within its own sphere, so the atoms' spins add up to less than one, and H's small sphere holds only about 37% of a neutral H atom's. The spread is the share of the atoms over which the spin lies, by the participation ratio of their spins' sizes. The pattern's standard deviation is that in field of all the ESR lines together, resolved splittings included, from the couplings of all the cell's In, Ga and H, taken as those isotopes, over all directions, at a g of 2 and in a much greater field. It isn't one line's width, and where one nucleus gives most of it, ESR may see separate lines. In, Ga and Zn count as bonded to O within 2.65, 2.35 and 2.5 Å, and to H within 2.45, 2.2 and 2.25, and H to O within 1.3.", "film's_making": "The film is modelled by 8 cubic, periodic and stoichiometric cells of 174 atoms, with no surface and no hydrogen of their own. A learned potential cooled each from a melt, at 10 K/ps from 1,900 to 700 K, at no pressure. r²SCAN relaxed the cells to zero pressure, though a cube keeps a shear stress of about 1 GPa, and aged them: it put a vacancy (neutral, and +2) or a proton at each O, or a hydride beside each metal atom, relaxed, undid that and relaxed again, and kept any form that was over 0.04 eV lower with no O–O or metal–metal bond. A wider search can still find lower ones. A sputtered or ALD film isn't made so, and its structure may differ.", "known_errors": "Such a form is almost never the stable one, and many sites have none. Of about 2,100, 99% lay over the mean of the two neighbouring charges in HSE06, and a neutral H atom by 1.7 to 3.2 eV. In eight small radicals in r²SCAN, each element's largest principal values were on average within 3% of those of PySCF with all electrons. In another, whose spin lies in a p orbital of O, r²SCAN's isotropic part there was 50% too large, and HSE06's 4%. At a Zn with spin in its d shell, the core's term that is left out can exceed the isotropic coupling. In six defects' cells in r²SCAN, four k-points moved the largest isotropic coupling by at most 3%, though in three the gap closed, so a larger cell, which wasn't tried, might not hold the electron so. LAK's and HSE06's values are at r²SCAN's structure, and would differ at their own. No second code has repeated a film.", "lab_check": "Against the largest principal values at ten nuclei, of interstitial Zn in ZnSe, H in CaF₂, muonium in MgO and the radicals ZnH, GaO and InO, HSE06's median miss was 5%, with eight within 30%, which passes our bars of 15% and three quarters. r²SCAN's was 5%, and LAK's 6%. But the only Ga and In among them, in GaO and InO, were 46 and 68% too small in HSE06, 30 and 44% in r²SCAN, and 10 and 12% in LAK. We found no measured coupling of a vacancy, or in a film.", "series": "Hyperfine couplings: oxygen vacancies in amorphous In–Ga–Zn oxide (In:Ga:Zn = 1:4:1)", "cell": {"name": "cell 7, site 89", "atoms_with_no_defect": "In12 Ga48 Zn12 O102", "side_Å": 12.89, "film's_density_g/cm³": 5.53}, "charge": "+1", "metals_about_the_vacant_site_in_the_perfect_film": "Ga2", "atoms_within_4_Å_of_the_defect_or_described_below,_by_their_numbers_in_this_cell,_xyz_in_Å": "the vacant site: 0.00 0.00 0.00; Ga 30: -1.02 1.21 0.96; Ga 25: 0.12 -2.05 1.31; O 131: 1.75 -1.05 1.68; Zn 61: 0.61 -1.91 -1.88; O 105: 0.55 1.86 1.99; O 96: -2.76 0.40 0.30; O 149: -1.69 -2.19 0.64; Ga 57: 1.37 1.34 -2.21; O 135: 0.62 -0.23 -2.87; Zn 70: -2.62 -1.00 -1.19; O 86: 0.57 -3.04 -0.29; Ga 54: 3.08 -0.25 0.56; O 117: 2.93 -0.12 -1.23; O 110: -1.55 2.84 0.16; O 103: -1.84 1.01 2.71; O 91: -1.43 -2.33 -2.08; O 146: -2.37 0.58 -2.42; O 142: 2.03 2.60 -1.08; O 75: -0.71 -1.91 3.02; In 2: 1.85 3.08 0.86; O 80: 3.18 1.39 1.52; O 112: -0.15 2.35 -2.97; Ga 31: -1.32 -3.57 -0.65; Ga 33: -1.08 0.89 -3.67; In 7: -3.22 2.07 -0.96; In 3: 2.09 0.86 3.25; Ga 51: -1.15 -0.33 3.81; In 6: -0.69 2.65 3.61", "electrons": "one more than O²⁻, OH⁻, H⁻ and H₂ need", "spin's_spread": {"r²SCAN": 0.032, "LAK": 0.032, "HSE06": 0.028}, "atom_with_the_most_spin_in_its_sphere": {"r²SCAN": "Ga 30", "LAK": "Ga 30", "HSE06": "Ga 30"}, "nuclei,_which_are_any_H_and_the_atoms_with_the_most_spin_or_contact_density": [{"nucleus": "⁶⁹Ga of atom 30", "neighbours": "O at 1.90, 1.94, 1.99 and 2.03 Å; nearest metal In at 3.03 Å", "from_the_defect_Å": 1.85, "in_the_perfect_film": "O at 1.85, 1.88, 1.95, 2.03 and 2.06 Å; nearest metal Ga at 3.00 Å", "moved_from_there_Å": 0.04, "spin_in_s,_p_and_d": {"r²SCAN": "0.123 0.093 0.005", "LAK": "0.127 0.091 0.004", "HSE06": "0.128 0.094 0.008"}, "isotropic_coupling_MHz": {"r²SCAN": 2421, "LAK": 2524, "HSE06": 2478}, "principal_values_MHz": {"r²SCAN": [2362, 2364, 2536], "LAK": [2460, 2464, 2649], "HSE06": [2418, 2419, 2597]}}, {"nucleus": "¹⁷O of atom 105", "neighbours_(and_how_many_O_each_metal_has)": "Ga at 1.99 Å (4 O), In at 2.10 Å (5 O), In at 2.19 Å (6 O), In at 2.23 Å (6 O)", "from_the_defect_Å": 2.78, "in_the_perfect_film": "Ga at 2.03 Å (5 O), In at 2.09 Å (5 O), In at 2.15 Å (5 O), In at 2.23 Å (6 O)", "moved_from_there_Å": 0.07, "spin_in_s,_p_and_d": {"r²SCAN": "0.010 0.050 0.000", "LAK": "0.010 0.057 0.000", "HSE06": "0.010 0.048 0.000"}, "isotropic_coupling_MHz": {"r²SCAN": -88, "LAK": -89, "HSE06": -90}, "principal_values_MHz": {"r²SCAN": [-78, -78, -108], "LAK": [-78, -78, -110], "HSE06": [-80, -80, -111]}}, {"nucleus": "¹⁷O of atom 96", "neighbours_(and_how_many_O_each_metal_has)": "Ga at 1.85 Å (5 O), Ga at 2.03 Å (4 O), Zn at 2.04 Å (5 O), In at 2.15 Å (6 O)", "from_the_defect_Å": 2.8, "in_the_perfect_film": "Ga at 1.83 Å (4 O), Zn at 2.05 Å (5 O), Ga at 2.06 Å (5 O), In at 2.11 Å (6 O)", "moved_from_there_Å": 0.08, "spin_in_s,_p_and_d": {"r²SCAN": "0.008 0.044 0.000", "LAK": "0.008 0.049 0.000", "HSE06": "0.009 0.044 0.000"}, "isotropic_coupling_MHz": {"r²SCAN": -77.1, "LAK": -78.6, "HSE06": -78.2}, "principal_values_MHz": {"r²SCAN": [-68.0, -68.1, -95.1], "LAK": [-69.4, -69.5, -97.0], "HSE06": [-69.1, -69.1, -96.5]}}, {"nucleus": "⁶⁹Ga of atom 25", "neighbours": "O at 1.91, 1.94, 1.94, 1.94 and 2.03 Å; nearest metal Ga at 2.87 Å", "from_the_defect_Å": 2.43, "in_the_perfect_film": "O at 1.88, 1.92, 1.93, 2.01 and 2.02 Å; nearest metal Ga at 2.92 Å", "moved_from_there_Å": 0.54, "spin_in_s,_p_and_d": {"r²SCAN": "0.004 0.005 0.003", "LAK": "0.002 0.003 0.004", "HSE06": "0.003 0.006 0.004"}, "isotropic_coupling_MHz": {"r²SCAN": 72.8, "LAK": 52.1, "HSE06": 62.0}, "principal_values_MHz": {"r²SCAN": [66.9, 67.2, 84.3], "LAK": [46.3, 46.4, 63.6], "HSE06": [55.7, 56.0, 74.3]}}, {"nucleus": "¹¹⁵In of atom 6", "neighbours": "O at 2.05, 2.05, 2.16, 2.19, 2.20 and 2.56 Å; nearest metal Ga at 3.02 Å", "from_the_defect_Å": 4.53, "in_the_perfect_film": "O at 2.05, 2.05, 2.15, 2.16 and 2.19 Å; nearest metal Ga at 3.03 Å", "moved_from_there_Å": 0.02, "spin_in_s,_p_and_d": {"r²SCAN": "0.004 0.000 0.001", "LAK": "0.003 0.000 0.001", "HSE06": "0.004 0.000 0.001"}, "isotropic_coupling_MHz": {"r²SCAN": 111, "LAK": 90, "HSE06": 98}, "principal_values_MHz": {"r²SCAN": [110, 110, 113], "LAK": [89, 89, 92], "HSE06": [96, 97, 100]}}, {"nucleus": "¹¹⁵In of atom 3", "neighbours": "O at 2.06, 2.11, 2.14, 2.19, 2.23 and 2.49 Å; nearest metal Ga at 3.07 Å", "from_the_defect_Å": 3.96, "in_the_perfect_film": "O at 2.06, 2.12, 2.14, 2.20, 2.23 and 2.45 Å; nearest metal Ga at 3.04 Å", "moved_from_there_Å": 0.02, "spin_in_s,_p_and_d": {"r²SCAN": "0.003 0.000 0.000", "LAK": "0.002 0.000 0.000", "HSE06": "0.003 0.000 0.000"}, "isotropic_coupling_MHz": {"r²SCAN": 96.6, "LAK": 72.1, "HSE06": 80.9}, "principal_values_MHz": {"r²SCAN": [95.3, 95.6, 98.9], "LAK": [70.8, 71.0, 74.3], "HSE06": [79.7, 79.8, 83.3]}}, {"nucleus": "¹¹⁵In of atom 2", "neighbours": "O at 2.01, 2.08, 2.10, 2.10 and 2.24 Å; nearest metal Ga at 3.00 Å", "from_the_defect_Å": 3.69, "in_the_perfect_film": "O at 2.00, 2.08, 2.09, 2.10 and 2.24 Å; nearest metal Ga at 3.02 Å", "moved_from_there_Å": 0.02, "spin_in_s,_p_and_d": {"r²SCAN": "0.002 0.000 0.000", "LAK": "0.002 -0.001 0.000", "HSE06": "0.002 0.000 0.000"}, "isotropic_coupling_MHz": {"r²SCAN": 67.3, "LAK": 49.3, "HSE06": 60.6}, "principal_values_MHz": {"r²SCAN": [66.4, 66.9, 68.6], "LAK": [48.2, 49.1, 50.5], "HSE06": [59.7, 60.0, 62.0]}}], "ESR_pattern's_standard_deviation_mT": {"whole": {"r²SCAN": 98.5, "LAK": 101.9, "HSE06": 100.3}, "without_the_nucleus_that_adds_most": {"r²SCAN": 18.2, "LAK": 14.1, "HSE06": 15.6}}, "run_times": ["r²SCAN single point with spin, and hyperfine couplings, in VASP (173 atoms): 1,639 s on 16 vCPUs (AMD EPYC).", "LAK single point with spin, and hyperfine couplings, in VASP (173 atoms): 1,932 s on 16 vCPUs (AMD EPYC).", "HSE06 single point with spin, and hyperfine couplings, in VASP (173 atoms): 4,885 s on 32 vCPUs (AMD EPYC)."]}